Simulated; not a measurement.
{"formula": "Ta2Nb3W", "space_group": "Cmmm", "property": "Bader charges", "method": {"name": "r²SCAN, with Bader's analysis of the density", "program": "our DFT code", "known_error": "In our tests on over 100 crystals, our DFT code's and VASP's mean charges of an element differed by 0.01 e in the median, and by about 0.3 e at most, in perchlorates, where our DFT code's match a calculation with all the electrons."}, "notes": ["Sites are numbered by element in the order of the structure's list, and are given only where an element's atoms differ by 0.05 e or more.", "A Bader charge is not an oxidation state: in a salt it's usually smaller, and in an alloy it also counts how the atoms share the space.", "Our own script averages the atoms' charges, and gives any maximum of the density on a bond between two like atoms of a non-metal or metalloid to those atoms.", "Electrons between the atoms, as in an electride, count as an atom's unless the density has a maximum there.", "The values leave out spin–orbit coupling."], "structure": {"cell": {"a": 4.628, "b": 13.885, "c": 6.58}, "sites": [["Ta", "2a", 0, 0, 0], ["Ta", "2d", 0, 0, 0.5], ["Ta", "4i", 0, 0.3337, 0], ["Nb", "4l", 0, 0.5, 0.2549], ["Nb", "8n", 0, 0.169, 0.2567], ["W", "4j", 0, 0.334, 0.5]], "relaxed_in": "r²SCAN", "starting_structure": "a calculated one from the Alexandria database"}, "values": {"mean_charges_e": {"Ta": -0.04, "Nb": 0.31, "W": -0.85}, "charges_of_unlike_sites_e": {"Ta1": -0.11, "Ta2": 0.06, "Ta3": -0.05, "Nb1": 0.25, "Nb2": 0.34}, "mean_basin_volumes_Å3": {"Ta": 18.4, "Nb": 16.2, "W": 20.4}}, "ground_state": {"method": "r²SCAN", "program": "our DFT code", "energy_above_hull_meV_per_atom": 34, "magnetic_order": "none"}, "run_times": {"this_property": ["Our DFT code, r²SCAN single point with Bader charges (12 atoms, 432 k-points): 21 s on 16 vCPUs (AMD EPYC)."]}}